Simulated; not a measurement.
{"formula": "Ca2Ni3RhSn4", "space_group": "P-4m2", "property": "magnetic moments under pressure", "method": {"name": "r²SCAN, from cells of slightly less and more volume with the shape and atoms relaxed, at 0 K", "program": "dft", "known_error": "In our tests of r²SCAN on three strongly magnetic metals, the net moment's fall with pressure was within 12% of the measured one in two of them, but three times too small in YFe₂, and in 29 crystals whose d ln m/d ln V was 1 or more, another meta-GGA found no magnetic order in half, and typically differed by a factor of two in the rest."}, "notes": ["The values leave out spin–orbit coupling."], "caution": "The crystal's structure or ground state is in some doubt; see the notes after the results.", "values": {"log_moment_slope_with_log_volume": 6.52, "hydrostatic_bulk_modulus_GPa": 89.0}, "structure": {"cell": {"a": 4.346, "c": 10.578}, "sites": [["Ca", "2g", 0, 0.5, 0.2474], ["Ni", "1a", 0, 0, 0], ["Ni", "2g", 0, 0.5, 0.6302], ["Rh", "1b", 0.5, 0.5, 0], ["Sn", "1c", 0.5, 0.5, 0.5], ["Sn", "1d", 0, 0, 0.5], ["Sn", "2g", 0, 0.5, 0.867]], "relaxed_in": "r²SCAN", "starting_structure": "a calculated one from the Alexandria database"}, "ground_state": {"method": "r²SCAN", "program": "dft", "energy_above_hull_meV_per_atom": 37, "magnetic_order": "ferromagnetic", "kind_of_order_is_decided_in_this_method": false}, "notes_on_the_results": {"notes": ["With 2% less and more volume (steps of 0.02 in ln V), and the shape and atoms relaxed, in the same magnetic order, the pressure changes by +1.86 and −1.70 GPa, which is a bulk modulus of 89.0 GPa. Each 1% of volume changes a by 0.42% and c by 0.16%.", "The integral of the spin density's size, which is 0.05 μB per atom, changes by −14.20% when squeezed and by +11.90% when stretched, so d ln m/d ln V is 6.52. The net moment changes by −0.071 and +0.063 μB per formula unit.", "The remaining notes are on the crystal's structure and ground state.", "The magnetic order is undecided, since the lowest states are too close to rank with confidence. DFT often gives a metal weak moments that the real one lacks, so this one's may not be real."]}, "run_times": {"this_property": ["r²SCAN relaxation in a fixed cell, 5 runs (10 atoms, 432 k-points, spin-polarised): from 39 s (2 steps) to 1.7 min (3 steps) on 16 vCPUs (Intel Xeon), summing to 5.5 min."]}}